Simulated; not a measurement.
{"series": "Capture at the levels of v_In–H_i in bixbyite In₂O₃", "what_changes": "the charge", "about": "These values are gathered from the members' own records, and the series may have further members that aren't given here. A pair of members is compared in the methods that have both. The methods disagree on it if two put it in opposite orders, each by more than any stated margin, and it's otherwise too close to tell if one is within that margin. Signs are counted likewise. A percentage is null where the mean size is within the margin. Agreement between methods doesn't show that they're right.", "quantities": [{"quantity": "the level above the valence band, in eV", "methods_and_checks": ["DFT, in supercells of 120 to 224 sites, with the screened hybrid HSE06, r²SCAN with 1/ε∞ of exact exchange (DD-r²SCAN), the middle-range hybrid HISS and plain r²SCAN. Each has its own band edges and its own curves, along the line between the two charges' minima. A small v is a vacancy. HSE06's levels passed their lab check, missing 55 measured ones, mostly in Si, Ge and GaN, by 0.13 eV on average (10% of the gap), while HISS's and r²SCAN's failed it. HSE06's differences within a host missed by 0.14 eV, nearly their own mean size, its only three in oxides were about 0.4 eV too shallow, and no gate oxide or silicon nitride was checked."], "members": [{"member": "(+2/+1)", "note": "It lies on site 2 of In's 2 kinds (6 O at a mean 2.19 Å in the crystal). It's outside the gap in r²SCAN.", "HSE06": 0.56, "DD-r²SCAN": 1.13, "HISS": 1.1, "r²SCAN": -0.06}, {"member": "(+1/0)", "note": "It lies on site 2 of In's 2 kinds (6 O at a mean 2.19 Å in the crystal). 0 is never the stable charge.", "HSE06": 1.74, "DD-r²SCAN": 2.2, "HISS": 2.23, "r²SCAN": 0.92}, {"member": "(-1/-2)", "note": "It lies on site 2 of In's 2 kinds (6 O at a mean 2.19 Å in the crystal). -1 is never the stable charge. Its own record has further notes.", "HSE06": 1.58, "DD-r²SCAN": 2.17, "HISS": 2.12, "r²SCAN": 0.93}], "agreement": {"margin": 0.03, "all methods": {"on_each_pair's_order": {"disagree": 0}}, "DD-r²SCAN against HSE06": {"on_each_member's_sign": {"agree": 3, "disagree": 0}, "on_each_pair's_order": {"disagree": 0}, "mean_difference": 0.54, "mean_absolute_difference_as_percent_of_the_mean_size": 41.8, "mean_absolute_difference_in_changes_between_members_as_percent_of_their_mean_size": 11.0}, "HISS against HSE06": {"on_each_member's_sign": {"agree": 3, "disagree": 0}, "on_each_pair's_order": {"agree": 3, "disagree": 0}, "mean_difference": 0.523, "mean_absolute_difference_as_percent_of_the_mean_size": 40.5, "mean_absolute_difference_in_changes_between_members_as_percent_of_their_mean_size": 4.2}, "r²SCAN against HSE06": {"on_each_pair's_order": {"disagree": 0}, "mean_difference": -0.697, "mean_absolute_difference_as_percent_of_the_mean_size": 53.9, "mean_absolute_difference_in_changes_between_members_as_percent_of_their_mean_size": 16.9}}}, {"quantity": "the mean of the two charges' relaxation energies, in eV", "methods_and_checks": ["DFT, in supercells of 120 to 224 sites, with the screened hybrid HSE06, r²SCAN with 1/ε∞ of exact exchange (DD-r²SCAN), the middle-range hybrid HISS and plain r²SCAN. Each has its own band edges and its own curves, along the line between the two charges' minima. A small v is a vacancy. These missed their lab check: 20 in HSE06, mostly in GaN, were too large by 0.17 eV on average (53% of their mean), as an offset and not a factor, though changes within a host were good to 28%."], "members": [{"member": "(+2/+1)", "note": "It lies on site 2 of In's 2 kinds (6 O at a mean 2.19 Å in the crystal). r²SCAN's rests on an extended curve.", "HSE06": 0.99, "DD-r²SCAN": 1.11, "HISS": 1.22, "r²SCAN": 0.6}, {"member": "(+1/0)", "note": "It lies on site 2 of In's 2 kinds (6 O at a mean 2.19 Å in the crystal). 0 is never the stable charge.", "HSE06": 1.42, "DD-r²SCAN": 1.5, "HISS": 1.59, "r²SCAN": 1.08}, {"member": "(-1/-2)", "note": "It lies on site 2 of In's 2 kinds (6 O at a mean 2.19 Å in the crystal). -1 is never the stable charge. Its own record has further notes.", "HSE06": 1.07, "DD-r²SCAN": 1.2, "HISS": 1.3, "r²SCAN": 0.68}], "agreement": {"margin": 0.03, "all methods": {"on_each_member's_sign": {"agree": 3, "disagree": 0}, "on_each_pair's_order": {"agree": 3, "disagree": 0}}, "DD-r²SCAN against HSE06": {"on_each_member's_sign": {"agree": 3, "disagree": 0}, "on_each_pair's_order": {"agree": 3, "disagree": 0}, "mean_absolute_difference_as_percent_of_the_mean_size": 9.5, "mean_absolute_difference_in_changes_between_members_as_percent_of_their_mean_size": 11.6}, "HISS against HSE06": {"on_each_member's_sign": {"agree": 3, "disagree": 0}, "on_each_pair's_order": {"agree": 3, "disagree": 0}, "mean_difference": 0.21, "mean_absolute_difference_as_percent_of_the_mean_size": 18.1, "mean_absolute_difference_in_changes_between_members_as_percent_of_their_mean_size": 14.0}, "r²SCAN against HSE06": {"on_each_member's_sign": {"agree": 3, "disagree": 0}, "on_each_pair's_order": {"agree": 3, "disagree": 0}, "mean_difference": -0.373, "mean_absolute_difference_as_percent_of_the_mean_size": 32.2, "mean_absolute_difference_in_changes_between_members_as_percent_of_their_mean_size": 11.6}}}, {"quantity": "the classical barrier to capturing an electron, in eV, where the level is in the gap and the curves give one under 2.5", "methods_and_checks": ["DFT, in supercells of 120 to 224 sites, with the screened hybrid HSE06, r²SCAN with 1/ε∞ of exact exchange (DD-r²SCAN), the middle-range hybrid HISS and plain r²SCAN. Each has its own band edges and its own curves, along the line between the two charges' minima. A small v is a vacancy. These missed their lab check: half of 16 in HSE06 were 0.12 to 2.3 eV where the measured activation energy is under 0.09, so a high one doesn't show that the real capture is slow."], "members": [{"member": "(+2/+1)", "note": "It lies on site 2 of In's 2 kinds (6 O at a mean 2.19 Å in the crystal). HSE06's rests on an extended curve."}, {"member": "(+1/0)", "note": "It lies on site 2 of In's 2 kinds (6 O at a mean 2.19 Å in the crystal). 0 is never the stable charge.", "HSE06": 0.06, "DD-r²SCAN": 0.01, "HISS": 0.01, "r²SCAN": 0.05}, {"member": "(-1/-2)", "note": "It lies on site 2 of In's 2 kinds (6 O at a mean 2.19 Å in the crystal). -1 is never the stable charge. Its own record has further notes.", "HSE06": 0.0, "DD-r²SCAN": 0.0, "HISS": 0.0, "r²SCAN": 0.0}]}, {"quantity": "the classical barrier to capturing a hole, in eV, where the level is in the gap and the curves give one under 2.5", "methods_and_checks": ["DFT, in supercells of 120 to 224 sites, with the screened hybrid HSE06, r²SCAN with 1/ε∞ of exact exchange (DD-r²SCAN), the middle-range hybrid HISS and plain r²SCAN. Each has its own band edges and its own curves, along the line between the two charges' minima. A small v is a vacancy. These missed their lab check: half of 16 in HSE06 were 0.12 to 2.3 eV where the measured activation energy is under 0.09, so a high one doesn't show that the real capture is slow."], "members": [{"member": "(+2/+1)", "note": "It lies on site 2 of In's 2 kinds (6 O at a mean 2.19 Å in the crystal). DD-r²SCAN's rests on an extended curve.", "HSE06": 0.04, "DD-r²SCAN": 0.0, "HISS": 0.0}, {"member": "(+1/0)", "note": "It lies on site 2 of In's 2 kinds (6 O at a mean 2.19 Å in the crystal). 0 is never the stable charge. HSE06's and DD-r²SCAN's rest on an extended curve.", "HSE06": 0.03, "HISS": 0.08, "r²SCAN": 0.0}, {"member": "(-1/-2)", "note": "It lies on site 2 of In's 2 kinds (6 O at a mean 2.19 Å in the crystal). -1 is never the stable charge. Its own record has further notes. HSE06's is 0.1 to 0.2, by where the extension begins. DD-r²SCAN's, HISS's and r²SCAN's rest on an extended curve."}]}]}